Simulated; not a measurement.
{"formula": "RbSrCl3", "space_group": "Pnma", "property": "band gap under pressure", "method": {"name": "r²SCAN+rVV10, from cells of slightly less and more volume with the shape and atoms relaxed, at 0 K", "program": "dft", "known_error": "In our tests of r²SCAN on nine mostly stiff crystals without moments, the gap's dE/d ln V was on average 1.0 eV from the measured one and its dE/dP 7 meV per GPa, though a soft crystal's error per GPa can be many times that."}, "notes": ["The remaining notes are on the crystal's structure and ground state.", "The gap of a halide in r²SCAN+rVV10 is typically 25 to 35% too narrow, by our tests."], "structure": {"cell": {"a": 7.98, "b": 10.88, "c": 7.514}, "sites": [["Rb", "4c", 0.0733, 0.25, 0.4746], ["Sr", "4a", 0, 0, 0], ["Cl", "4c", 0.4646, 0.25, 0.6088], ["Cl", "8d", 0.1981, 0.5558, 0.6918]], "relaxed_in": "r²SCAN+rVV10", "starting_structure": "a calculated one from the Materials Cloud three-dimensional crystals database, as copied in the data set Massive Atomic Diversity"}, "values": {"gap_slope_with_pressure_meV_per_GPa": 165, "gap_slope_with_log_volume_eV": -3.62, "least_direct_gap_slope_with_log_volume_eV": -3.62, "hydrostatic_bulk_modulus_GPa": 21.9}, "ground_state": {"method": "r²SCAN+rVV10", "program": "dft", "energy_above_hull_meV_per_atom": 33, "band_gap_eV": 6.05, "magnetic_order": "none"}, "notes_on_the_results": {"notes": ["With 2% less and more volume (steps of 0.02 in ln V), and the shape and atoms relaxed, the pressure changes by +0.45 and −0.43 GPa, which is a bulk modulus of 21.9 GPa. Each 1% of volume changes a by 0.12%, b by 0.29% and c by 0.59%.", "The r²SCAN+rVV10 gap changes by +72 meV when squeezed and by −73 meV when stretched, so dE/d ln V is −3.62 eV and dE/dP is 165.0 meV per GPa.", "The gap stays direct, so the least direct gap has nearly the same slope."]}, "run_times": {"this_property": ["r²SCAN+rVV10 relaxation in a fixed cell, 6 runs (20 atoms, 72 k-points): from 12 s (1 step) to 19 s (3 steps) on 16 vCPUs (AMD EPYC), summing to 98 s.", "r²SCAN+rVV10 single point with band energies, 3 runs (20 atoms, 3×3×3 k-mesh, bands at 42 k-points): 13 to 15 s each on 16 vCPUs (AMD EPYC), summing to 42 s.", "Together these used 37 vCPU-minutes."]}}